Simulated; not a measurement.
{"formula": "Mg3Ni8Sn", "space_group": "R3m", "property": "orbital make-up of the electronic states", "method": {"name": "r²SCAN, with Löwdin's projections of the states", "program": "our DFT code", "known_error": "In our tests on 61 crystals, our DFT code and VASP agreed within 0.05 eV on a centre and 1 point on a share nine times in ten, but another choice of orbitals often changes a share by 10 to 60% of itself, and typically moves a centre by 0.1 eV, or by 0.3 for an early metal's d and 0.7 for a metal's p."}, "notes": ["Our DFT code projects the states on free atoms' orbitals, made orthogonal by Löwdin's method, and our own script averages over energy, so counts and shares are approximate.", "A shell's centre is the mean energy of the middle 80% of its filled states, over all its element's atoms, and its marks are the means around their 10% and 90% points. Its count includes its share of the bonds, so a formally empty shell has one too.", "Energies are from the Fermi level, and states are counted down to −12 eV, or −17 for Sn 5s and Sn 5p. A shell may have gaps between its marks, so its centre is a mean and needn't be a level. Weight in a distant band can pull a mark far out, and the centre too.", "Densities of states are of both spins, and are converged to about 5%, except beside narrow peaks and in dips. Those at the Fermi level are averaged over about 0.1 eV, so beside a steep edge they take in its tail.", "The rest of the states lies in shells that aren't named, such as most elements' outer s, or in no orbital, as between the atoms. Most metals' empty p shells aren't projected on, so their neighbours' counts and shares take in part of that weight.", "These states are calculated without spin–orbit coupling, which would split Sn 5p."], "values": {"filled_shells": {"Ni 3d": {"electrons_per_atom": 8.9, "centre_eV": -1.88, "lower_mark_eV": -3.5, "upper_mark_eV": -0.6}, "Sn 5s": {"electrons_per_atom": 1.6, "centre_eV": -8.27, "lower_mark_eV": -10.1, "upper_mark_eV": -2.0}, "Sn 5p": {"electrons_per_atom": 3.2, "centre_eV": -4.48, "lower_mark_eV": -6.7, "upper_mark_eV": -1.8}}, "states_at_the_fermi_level_per_eV_per_atom": 0.91, "mean_states_per_eV_per_atom_in_ranges_from_the_fermi_level": {"−1.5 to 0 eV": 1.74, "−0.3 to 0 eV": 1.0, "0 to 0.3 eV": 0.84, "0 to 1.5 eV": 0.52}, "shares_at_the_fermi_level_percent": {"Ni 3d": 79, "Sn 5p": 3, "Sn 5s": 1, "the rest": 17}, "states_at_the_fermi_level_per_eV_per_atom_of_its_element": {"Ni 3d": 1.08, "Sn 5s": 0.09, "Sn 5p": 0.35}}, "structure": {"cell": {"a": 4.791, "c": 23.507}, "sites": [["Mg", "3a", 0, 0, 0], ["Mg", "3a", 0, 0, 0.1238], ["Mg", "3a", 0, 0, 0.4959], ["Ni", "3a", 0, 0, 0.3107], ["Ni", "3a", 0, 0, 0.8102], ["Ni", "9b", 0.1661, 0.8339, 0.8936], ["Ni", "9b", 0.1673, 0.8327, 0.3939], ["Sn", "3a", 0, 0, 0.6217]], "relaxed_in": "r²SCAN", "starting_structure": "a calculated one from the Alexandria database"}, "ground_state": {"method": "r²SCAN", "program": "our DFT code", "energy_above_hull_meV_per_atom": 39, "magnetic_order": "none"}, "notes_on_the_results": {"notes": ["Within 1.5 eV of the Fermi level the density of states, per eV and atom and averaged over about 0.1 eV, is highest (3.33) at −0.90 eV. It stays above half of that from −1.18 to −0.63 eV. Within 1.5 eV of the Fermi level it is lowest (0.32) at the upper end of that range."]}, "run_times": {"this_property": ["Our DFT code, r²SCAN single point with density of states (12 atoms, 9×9×9 k-mesh, 16×16×16 k-mesh for the density of states): 2.3 min on 16 vCPUs (Intel Xeon)."]}}